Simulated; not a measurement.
{"formula": "Ba2Rh4InSn3", "space_group": "P-4m2", "property": "Mössbauer parameters", "of": {"nucleus": "119Sn"}, "method": {"name": "r²SCAN", "program": "dft", "known_error": "In our tests its isomer shifts missed 27 measured ones by 0.12 mm/s on average, and its splittings were typically a quarter off, and too large for tin(II)."}, "notes": ["The parameters are for atoms at rest. Velocities are for the γ ray of 23.87 keV. The splitting has the sign of eQVzz, for the excited level's tabulated quadrupole moment Q of −132 mb (Stone, IAEA, INDC(NDS)-0833, 2021). A site's number counts its element's sites in the structure's order.", "The isomer shift is against CaSnO₃ or SnO₂, from the density at the nucleus by a straight line that is fitted to the measured shifts of 27 sites. How well it ranks similar crystals hasn't been tested.", "Spin–orbit coupling is left out, which can move the gradients at and beside In and Sn. In our tests it moved some heavy elements' by next to nothing, and Bi's in Bi₂Se₃ by over half."], "structure": {"cell": {"a": 4.609, "c": 10.967}, "sites": [["Ba", "2g", 0, 0.5, 0.2459], ["Rh", "1a", 0, 0, 0], ["Rh", "1b", 0.5, 0.5, 0], ["Rh", "2g", 0, 0.5, 0.6299], ["In", "1c", 0.5, 0.5, 0.5], ["Sn", "1d", 0, 0, 0.5], ["Sn", "2g", 0, 0.5, 0.8787]], "relaxed_in": "r²SCAN", "starting_structure": "a calculated one from the Alexandria database"}, "values": {"sites": {"Sn1": {"isomer_shift_mm_per_s": 1.85, "quadrupole_splitting_mm_per_s": 0.7, "Vzz_1e21_V_per_m2": -8.4, "asymmetry": 0, "Vzz_axis": "along c"}, "Sn2": {"isomer_shift_mm_per_s": 1.81, "quadrupole_splitting_mm_per_s": 0.62, "Vzz_1e21_V_per_m2": -7.48, "asymmetry": 0.06, "Vzz_axis": "along c (towards a neighbouring Rh)"}}, "mean_isomer_shift_mm_per_s": 1.82}, "ground_state": {"method": "r²SCAN", "program": "dft", "energy_above_hull_meV_per_atom": 12, "magnetic_order": "none"}, "notes_on_the_results": {"notes": ["By Löwdin's projections, Sn1's valence shell holds 1.32 s and 2.54 p electrons, of which the p orbital along the axis of Vzz holds 0.92 electrons, and the two across it 0.81 each on average; Sn2's valence shell holds 1.34 s and 2.66 p electrons, of which the p orbital along the axis of Vzz holds 0.95 electrons, and the two across it 0.86 each on average. These counts move charge from anions to cations, so they compare only between sites with like neighbours, and to about 0.03 electron. In our tests an imbalance of under 0.2 electron followed the gradient poorly. In a few test crystals an s electron was worth about +3.6 mm/s of shift, and a p electron −0.4."]}, "run_times": {"this_property": ["r²SCAN single point with electric field gradients (10 atoms, 1,620 k-points): 32 s on 16 vCPUs (AMD EPYC).", "r²SCAN single point with electric field gradients (10 atoms, 784 k-points): 55 s on 4 vCPUs (AMD EPYC).", "r²SCAN single point (10 atoms, 384 k-points): 44 s on 4 vCPUs (AMD EPYC).", "Together these used 15 vCPU-minutes."]}}